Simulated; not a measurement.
{"formula": "Ca5Ag5Zn2", "space_group": "C2/m", "property": "optical response and colour of a metal", "method": {"name": "r²SCAN", "program": "dft", "known_error": "In our tests on 21 metals, its reflectance near 633 nm missed the measured one by 4 percentage points in the median, but by 19 to 28 in copper, TiN and AuAl₂, and in an earlier test by 38 in VN."}, "notes": ["The spectrum is that of independent particles, without local fields or spin–orbit coupling. The free electrons' damping isn't calculated, but taken as 0.1 eV. The transitions between bands are smeared by 0.1 eV, and their lifetimes, which would smooth peaks and dips, are left out.", "A reflectance is a flat surface's at normal incidence, and the colour is that of its mirror reflection in daylight. They and ε are means over polarisations. The film is free-standing and has that mean ε, and the sunlight is AM1.5G. The sphere is far smaller than the wavelength, and a value for a range is a mean over photon energy.", "r²SCAN puts the filled d bands of Ag too high, so any transitions from them begin too low, in a true metal by some tenths of an eV.", "The lowest plasmon is taken as the first energy at which ε₁ rises through zero with an ε₂ under 2, or under 5 if that zero is sharp. The strongest peak of energy loss can lie far higher."], "structure": {"cell": {"a": 15.579, "b": 4.397, "c": 11.357, "beta": 130.27}, "sites": [["Ca", "2a", 0, 0, 0], ["Ca", "4i", 0.1053, 0, 0.4194], ["Ca", "4i", 0.206, 0, 0.8304], ["Ag", "2d", 0, 0.5, 0.5], ["Ag", "4i", 0.261, 0, 0.3299], ["Ag", "4i", 0.4424, 0, 0.1731], ["Zn", "4i", 0.3559, 0, 0.7387]], "relaxed_in": "r²SCAN", "starting_structure": "a calculated one from the Alexandria database"}, "values": {"unscreened_plasma_energy_of_free_electrons_eV": 4.09, "least_unscreened_plasma_energy_over_polarisations_eV": 3.44, "polarisation_of_plasmon_and_onset": "in the direction in which the crystal conducts best", "lowest_plasmon_eV": 4.16, "interband_onset_eV": null, "width_of_clear_window_above_plasmon_eV": 0.0, "reflectance_percent": {"450 nm": 67, "550 nm": 71, "633 nm": 74, "650 nm": 73}, "permittivity_at_633_nm": {"ε1": -12, "ε2": 9.4}, "interband_ε2": {"0.5 eV": 95, "0.75 eV": 52, "1 eV": 32, "1.25 eV": 22, "1.5 eV": 14, "2 eV": 8.6, "3 eV": 3.3, "5 eV": 3.1}, "plasmonic_quality_−ε1/ε2_at_633_nm": 1.3, "colour_CIELAB": {"L*": 88, "a*": 1, "b*": 3, "C*": 3}, "sunlight_absorbed_by_an_opaque_piece_percent": 25, "daylight_through_a_10_nm_film_percent": 43, "width_of_hyperbolic_range_eV": 0.0, "absorption_of_a_small_sphere_in_water_um2_per_um3": {"400 to 700 nm": 34, "700 to 1350 nm": 4.3}, "mean_interband_ε2_from_800_to_2500_nm": 38}, "ground_state": {"method": "r²SCAN", "program": "dft", "energy_above_hull_meV_per_atom": 48, "magnetic_order": "none"}, "notes_on_the_results": {"notes": ["The free electrons' plasma energy is 4.09 eV (4.4 along b, 4.4 at 9° from a and 3.4 nearly perpendicular to the ab plane). The plasmon is given for light polarised in the direction in which the crystal conducts best. With the transitions between bands, the lowest plasmon lies at 4.16 eV, where that polarisation's ε₁ rises through zero and ε₂, with the free electrons' part, is 1.6.", "Up to 8 eV, the mean ε₂ of the transitions between bands has a local peak of 3.8 at 5.6 eV. For light polarised in the direction in which the crystal conducts best, the ε₂ of the transitions between bands is already over 1 at 0.3 eV, the lowest energy that is looked at, so no onset is given. It is over 1 at the plasmon, so no clear window, in which it would stay under 1, opens there.", "At 633 nm, by axis, ε is −14 + 7.0i at 22° from a, −14 + 11i along b and −9.1 + 11i at 18° from c. Depending on the polarisation, the reflectance runs from 66 to 81%, a contrast of 15 points.", "Between 0.5 and 5 eV, a small sphere of it in water absorbs with its most prominent peak at 3.46 eV, where its cross-section for each volume is 160 μm² per μm³ and ε is −3.2 + 1.8i for the polarisation that absorbs most. The sphere's plasmon needs ε₁ near −3.5 and a small ε₂.", "From 5.45 eV to 6.23 eV, ε₁ is negative for one polarisation and positive for another, and that is the widest of several such stretches. But to count as hyperbolic it has to be larger in size than ε₂ in both, and no such range is 0.05 eV wide. Within that stretch it comes nearest at 5.68 eV, where ε is −0.62 + 3.8i at 22° from a and 0.54 + 3.4i at 19° from c."]}, "run_times": {"this_property": ["r²SCAN single point with independent-particle optics (12 atoms, 225 k-points, 195 bands, k·p interpolation between the k-points): 92 s on 16 vCPUs (AMD EPYC)."]}}